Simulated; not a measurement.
{"fragment": "SiHCl3", "formula": "SiHCl3", "covered_by": "F*, 25 in the cell, or 16.3 a nm²", "face": "NbSi₂(10-12)", "about": "Part of a network of reactions for the thermal atomic layer deposition of NbSi2 on itself. The slab was cut from the crystal at rev-vdW-DF2's lattice (a = 4.810, c = 6.607 Å), and is 7.6 Å thick, with its lowest 52% of atoms held and Si outermost. In rev-vdW-DF2 it had the lowest surface energy, by only 1 to 3%, of 24 endings of 6 low-index faces that aren't polar, each in its smallest cell, at chemical potentials midway between those of the film's equilibria with its two neighbouring solids. In rev-vdW-DF2's tests of this slab with Cl, CO and an adatom, a finer k-mesh than the energies' moved an energy of adsorption by up to 0.006 eV (0.5%), a wider cell (where the site was the same) by 0.01 eV (1.0%), and more held layers by 0.03 eV (2.5%), where the percentages are of those energies' mean size.", "method": "Plane-wave PAW DFT in our DFT code. rev-vdW-DF2 made the structures and vibrations, from starts that learned potentials proposed, and r²SCAN+rVV10, optB88-vdW and RPBE are single points on those structures. optB88-vdW is close kin to rev-vdW-DF2, so their agreement shows little. RPBE has no dispersion, so it binds large fragments too weakly, to the slab and to each other. A star marks what is adsorbed. Energies are electronic, with no zero-point energy unless they say so. PET-MAD ran with D3 dispersion. The slab is Nb27Si60, with its lowest 45 atoms held, in a cell of 1.53 nm² by 27.5 Å, with a dipole correction. Its k-mesh is 2×2 shifted for structures and 3×3 shifted for energies, which are extrapolated from a Gaussian smearing of 0.2 eV. Each energy had a search for lower electronic states. rev-vdW-DF2's also tested for a magnet, and the other methods have spin only where it found one. In a bond or a structure the slab's atoms are marked (s) and the layer's (l), and z is from the slab's highest atom under the layer alone. Atoms count as bonded within 1.22 times the sum of their covalent radii plus 0.1 Å, and hollows of different stacking aren't told apart. Wavenumbers are with the slab held still, so by the reduced mass the stretch of a bond to one of its atoms is too low, by up to about half where that atom is much the lighter. The layer is held still too, so the stretch of a heavy atom's bond to one of its light atoms can be several times too low. The layer's copies are spectators, and whatever the equation names is added to them. Every structure has that same count, which stay whole on the slab but are arranged anew, and its energy is taken against the layer alone, as its own search arranged it, which needn't be the lowest way. What is added can squeeze the spectators into the rest of a small cell, which can cost more than on a wide face at this coverage. Only a metal atom that is added, bare or in a complex, may bond to spectators, and not if one of its ligands is their like. Any other bond to one counts as another species, and so as another step. Whether such a layer would form, or last at a process's temperature, isn't tested here.", "the_layer_alone_in_rev-vdW-DF2": {"copies_by_their_bonds": {"F to 1 Si": 13, "F to 1 Nb and 1 Si": 10, "F to 2 Nb and 1 Si": 2}, "copies_under_a_slab_atom": 3, "it_rebuilds_the_face": "It moves atoms of the slab by up to about 1.6 Å."}, "known_errors": ["Against 9 binding energies of H, O and small molecules on Ru, Rh and Ir, derived from measurements, the mean absolute error was 0.33 eV (29% of the mean size) in rev-vdW-DF2, 0.49 (43%) in r²SCAN+rVV10, 0.33 (29%) in optB88-vdW and 0.29 (25%) in RPBE. In rev-vdW-DF2, all of them were too strong. RPBE's error is mostly that of NH₃ and two alkanes, which it binds too weakly or not at all. In rev-vdW-DF2, 7 differences between them of over 0.2 eV (0.61 on average) were 25% off, and 100% had the right sign. So rev-vdW-DF2 missed our pass mark (0.2 eV and 25%, with differences under 50% off and 85% right in sign). Trends between faces are barely tested. No measured case had a halogen, a precursor or a large ligand, or was on Mo or a compound.", "That check is of clean faces. Among spectators only two values were checked, water's binding among O on Ru and CO's barrier to burning among O on Rh (with 0.44 of a layer, against the measured 0.5), and the mean absolute error was 0.18 eV (20% of the mean size) in rev-vdW-DF2, 0.33 (37%) in r²SCAN+rVV10, 0.18 (21%) in optB88-vdW and 0.27 (30%) in RPBE. These are too few for a pass.", "A lower arrangement may exist. A fragment that is no step's reactant has seldom had such a start.", "Of 161 random states and tops on covered faces, a search twice as long from another seed found one lower by over 0.1 eV for 29 (18%), by 1.12 eV at most, and only a higher one for 25. It found one for 1 of the 2 that had none.", "In 14 random cases with no spin in the narrower cells, VASP's r²SCAN+rVV10 gave the saddles' heights over their two ends within 0.008 eV of this program's on average (1.0% of their mean size), and 0.04 eV at worst."], "search": "The learned potential PET-MAD relaxed 112 starts, and then 64 changes to the lowest. The starts brought the free molecule down onto the layer or into a hole in it, or took its poses from the clean face, so a lower form may lie behind a barrier. Some were set aside, as one of the slab's atoms left its site (30 starts); it broke up (3 starts); it bonded to a spectator (1 start). Another learned potential relaxed the lowest again. DFT relaxed 5 of the proposed structures.", "reaction": "SiHCl3(g) → SiHCl3*", "its_energy_eV": {"covered": {"rev-vdW-DF2": -0.29, "r²SCAN+rVV10": -0.34, "optB88-vdW": -0.44, "RPBE": 0.16, "range": "0.60 eV, 195% of their mean size (0.15 eV without RPBE)", "signs": "differ, but only by RPBE's"}, "clean": {"rev-vdW-DF2": -0.4, "r²SCAN+rVV10": -0.4, "optB88-vdW": -0.5, "RPBE": 0.21}}, "rise_from_the_clean_face_eV": {"rev-vdW-DF2": 0.11, "r²SCAN+rVV10": 0.06, "optB88-vdW": 0.07, "RPBE": -0.06, "range": "0.17 eV, of values near zero (0.05 eV without RPBE)", "signs": "differ, but only by RPBE's"}, "in_rev-vdW-DF2": {"bonded": "it lies clear of the slab", "bonded_on_the_clean_face": "no bond to the slab", "bonds_to_the_slab_Å": "none, and the nearest contact is 4.22 Å", "own_bonds_Å": {"Cl1–Si2": 2.05, "Si2–H3": 1.48, "Si2–Cl4": 2.04, "Si2–Cl5": 2.04}, "bader_charge_e": 0.03, "bader_charges_e": {"Cl1": -0.72, "Si2": 2.81, "H3": -0.62, "Cl4": -0.72, "Cl5": -0.72}, "work_function_eV": {"the_layer_alone": 6.32, "with_it": 6.15}, "wavenumbers_cm-1": "13 25 30 36 44 46 165 166 238 468 566 572 772 777 2235", "to_the_nearest_spectators_Å": ["Cl1–F(l) 3.13", "Cl1–F(l) 3.41", "Cl1–F(l) 3.44"], "structure_Å": "Cl1 0.00 0.00 2.30; Si2 1.21 -0.49 3.88; H3 0.56 -0.07 5.13; Cl4 1.50 -2.52 3.92; Cl5 3.01 0.47 3.69; F(l) -2.12 1.55 0.60; F(l) 0.42 -2.89 0.55; F(l) 2.06 2.30 0.78"}, "doubts": ["Some of these results are doubtful; see the notes after them."], "notes_on_the_results": {"doubts": ["SiHCl3*, with the layer, moves an atom of the slab by about 1.56 Å, so it doesn't simply lie on the face as that was cut.", "In rev-vdW-DF2 3 of 5 starts of SiHCl3* on the clean face didn't stay as they were. The lowest of those became SiCl3* + H*, 0.62 eV below the given state, which may be short-lived."]}, "run_times": ["a search for a fragment's layers with the learned potential PET-MAD (123 atoms): 4,929 s on 16 vCPUs (AMD EPYC).", "anneals by molecular dynamics, and relaxations with a learned potential, and not DFT (112 atoms): 161 s on one shared H100.", "relaxations with a learned potential, and not DFT, 2 runs (112 to 117 atoms): 2 s each on one shared H100.", "rev-vdW-DF2 relaxation of a slab in our DFT code, 9 runs (112 to 117 atoms): 68 to 807 s each on 16 vCPUs (AMD EPYC, Intel Xeon).", "rev-vdW-DF2 single point on a slab in our DFT code, with a search for lower electronic states, 4 runs (112 to 117 atoms): 45 to 311 s each on 16 vCPUs (AMD EPYC, Intel Xeon).", "a search for a fragment's poses with the learned potential PET-MAD (92 atoms): 611 s on 16 vCPUs (AMD EPYC).", "a search for a fragment's poses among spectators with the learned potential PET-MAD (117 atoms): 778 s on 16 vCPUs (Intel Xeon).", "r²SCAN+rVV10 single point on a slab in our DFT code, with a search for lower electronic states, 2 runs (112 to 117 atoms): 152 to 229 s each on 16 vCPUs (AMD EPYC, Intel Xeon).", "optB88-vdW single point on a slab in our DFT code, with a search for lower electronic states, 2 runs (112 to 117 atoms): 56 to 144 s each on 16 vCPUs (AMD EPYC, Intel Xeon).", "RPBE single point on a slab in our DFT code, with a search for lower electronic states, 2 runs (112 to 117 atoms): 42 to 45 s each on 16 vCPUs (AMD EPYC).", "rev-vdW-DF2 force constants of an adsorbate by finite differences in our DFT code (117 atoms): 916 s on 16 vCPUs (Intel Xeon)."]}